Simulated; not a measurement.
{"material": "amorphous SiO₂/largely crystalline HfO₂ with an oxide layer of 75% Sc and 25% Mo", "family": "dipole layers between amorphous silica and largely crystalline hafnia", "design": {"dopant": "Sc", "codopant": "Mo", "share": 25}, "added_cations_1e14_per_cm2": {"Mo": 1.81, "Sc": 5.44}, "method": "Learned potentials made this structure. NEP89 quenched the two films, and PET-MAD relaxed them, and then, with every mass set to 25 u, melted the middle of the stack at 5000 K, held it at 3200 K for 4.5 ps, cooled it to 1400 K in 9 ps and then to 100 K, and relaxed it. r²SCAN at 500 eV (PAW, Γ point, dipole correction) then relaxed it for up to 12 steps, towards 0.12 eV/Å. Atoms tagged 0 stayed where the potentials put them, and those tagged 2 moved as one body. The undoped stacks' and crystalline oxides' values were calculated beforehand in the DFT code, with the same PAW files. A threshold shift is the vacuum step of a blank, which is the same stack with a layer of HfO₂, less this stack's.", "check_against_measurements": "This method missed its check: for six elements, differences between mean shifts were 0.32 V off, where 0.25 was allowed and predicting no change gives 0.44. That supports a large change's direction, and not its size. The other quantities are unchecked. No measured shift was compared for Mo. Measured with Sc alone, in other stacks: −0.05 V for a whole film of its oxide, with fixed charge taken out (Adachi et al., ECS Transactions 11(4), 157, 2007).", "limits": "There is no silicon channel, gate metal or fixed charge, and the layer was put at the interface by hand. The potentials have no explicit long-range electrostatics. PET-MAD's energies favour large dipoles more than r²SCAN's do, so it probably exaggerates differences between layers. The slab's free faces can set its gap. The melt's height is fixed by an assumed volume for each oxide, which the added thickness mostly repeats.", "note": "This is one small glass. Its step scatters from glass to glass by 0.6 to 1.2 V, depending on the layer, so only the mean of many is a prediction. A state's shares are as the DFT code divides it among the atoms, and another division would give other shares.", "zero_of_the_shifts": "The blank only adds HfO₂ to HfO₂, which should shift nothing, yet its vacuum step lies 0.26 ± 0.05 V from that of the stack with no layer, for an unknown cause. So the zero of these shifts is unsure by about that much, and those from the blank were mostly more negative than the measured ones. This layer's mean shift is negative from the blank and positive from the stack with no layer, so the calculation doesn't show which way it moves a threshold.", "threshold_shift_of_all_cells_V": {"mean": -0.052, "standard_error": 0.078, "cells": 125, "mean_from_the_stack_with_no_layer": 0.204}, "r2SCAN": {"vacuum_step_hafnia_less_silica_eV": -0.775, "slab_gap_eV": 2.613, "highest_filled_state_shares": {"O": 0.96, "Si": 0.0, "Hf": 0.04, "Sc": 0.0, "Mo": 0.0}, "lowest_empty_state_shares": {"O": 0.37, "Si": 0.01, "Hf": 0.01, "Sc": 0.03, "Mo": 0.58}, "threshold_shift_V": -0.109, "largest_force_left_eV_per_angstrom": 0.108, "dopants": {"Mo": {"effective_coordination_number": 4.36, "oxygen_bond_angstrom": 1.818, "share_of_its_oxygens_on_Si": 0.22, "share_of_its_oxygens_on_Hf": 0.44}, "Sc": {"effective_coordination_number": 5.57, "oxygen_bond_angstrom": 2.134, "share_of_its_oxygens_on_Si": 0.04, "share_of_its_oxygens_on_Hf": 0.81}}, "Si_O_Si_bridges": 46, "oxygens_on_one_Si": 4, "O_O_bonds": 0}, "structure_from_the_learned_potentials": {"cell_angstrom": [10.5, 10.5, 29.0], "elements": "O Si O O O O Si O O O Si O O Si O O Si Si Si O O Si O O O Si Si O Si O O O Si O O Si Si O O Si O Si O Si O O O O Si Si O O Si O O Si O O Si O O O O O O O Si O O O Si O O O Hf O O O O O Hf O O Hf O O Hf O O O Hf O O O Hf O O O Hf O Hf O O O O O O O O O O O Hf O O Hf Hf Hf O O Hf O O Hf Hf Hf Hf Hf Hf Hf O O O Hf Hf Hf O O O O O O Hf O Sc O O O O Mo Mo Sc O Sc O O Sc Sc O O O O O Sc O O O", "tags": "01001000101100110111010010110011010010011000100000010010000101110110111111221222111211221221211221211122211212222211212222212122211111112111121211111111111111111111111", "positions_angstrom": [[7.891, 5.193, 6.261], [9.243, 1.769, 10.353], [6.822, 0.282, 7.991], [1.609, 0.13, 7.942], [1.945, 1.366, 10.197], [0.536, 1.276, 5.82], [8.693, 3.921, 6.926], [8.406, 7.182, 7.963], [3.489, 9.071, 11.816], [0.491, 7.145, 7.855], [8.948, 4.652, 10.059], [7.754, 1.882, 9.788], [2.058, 3.404, 5.312], [9.74, 7.282, 8.901], [9.824, 6.026, 9.98], [7.191, 9.252, 9.929], [4.563, 2.6, 8.2], [3.819, 8.702, 10.282], [3.395, 4.835, 11.547], [7.539, 5.03, 10.786], [5.439, 8.671, 7.694], [8.584, 9.365, 10.794], [3.94, 5.146, 5.173], [1.858, 6.798, 5.582], [2.895, 5.478, 10.12], [4.308, 0.776, 5.871], [6.498, 5.35, 11.982], [9.178, 0.368, 11.19], [6.03, 9.64, 8.845], [7.02, 7.79, 5.788], [5.971, 9.519, 12.428], [4.159, 1.08, 11.823], [7.302, 1.797, 8.257], [9.682, 8.612, 9.835], [4.41, 7.724, 5.427], [0.564, 7.515, 6.259], [6.944, 8.345, 13.031], [9.622, 7.086, 5.631], [4.414, 2.258, 5.123], [3.248, 2.017, 10.903], [8.353, 8.647, 12.24], [1.221, 1.483, 8.744], [6.127, 2.892, 8.298], [3.434, 6.524, 5.909], [6.97, 4.423, 13.278], [3.928, 3.719, 7.245], [5.436, 10.142, 5.514], [4.317, 1.161, 7.463], [8.194, 6.815, 6.382], [3.628, 3.622, 5.656], [8.135, 2.38, 6.973], [5.008, 4.873, 11.592], [0.884, 2.815, 6.241], [3.536, 6.479, 7.518], [10.152, 1.48, 9.054], [1.424, 10.497, 6.32], [8.848, 4.271, 8.486], [2.868, 0.084, 5.583], [5.616, 8.594, 6.078], [9.569, 3.316, 10.855], [0.703, 9.109, 6.001], [6.471, 6.873, 12.488], [2.807, 3.327, 11.734], [4.678, 9.962, 9.698], [10.112, 3.799, 6.152], [4.069, 2.654, 9.693], [3.377, 6.705, 9.126], [1.507, 2.741, 7.757], [4.693, 7.319, 9.954], [4.317, 3.432, 14.465], [4.483, 10.162, 12.551], [2.532, 8.106, 9.447], [4.755, 5.971, 18.198], [1.362, 0.776, 18.23], [10.104, 0.628, 22.348], [8.357, 10.012, 22.061], [10.108, 0.967, 20.264], [6.605, 9.69, 23.873], [8.356, 7.288, 21.869], [8.352, 2.039, 21.862], [8.214, 1.783, 16.523], [6.876, 5.488, 16.305], [6.672, 3.442, 19.929], [4.854, 8.542, 23.45], [1.341, 6.014, 18.122], [3.348, 0.306, 16.483], [1.353, 8.544, 23.454], [1.353, 4.766, 22.064], [8.357, 0.744, 18.303], [4.854, 10.013, 22.058], [8.353, 3.29, 23.448], [6.504, 8.631, 19.859], [8.354, 4.763, 22.061], [0.941, 3.376, 17.932], [1.394, 7.463, 19.721], [3.105, 1.997, 23.817], [3.108, 7.248, 23.826], [3.087, 3.038, 16.635], [6.604, 5.877, 22.352], [3.037, 0.926, 20.217], [3.105, 10.179, 18.537], [6.666, 2.969, 15.703], [4.852, 4.765, 22.062], [6.601, 7.249, 23.821], [6.603, 1.998, 23.815], [4.847, 0.959, 18.402], [8.467, 6.035, 18.205], [4.85, 7.29, 21.866], [3.159, 8.676, 19.924], [4.852, 2.039, 21.861], [10.1, 1.996, 23.82], [1.353, 10.014, 22.061], [3.103, 0.628, 22.346], [1.35, 7.292, 21.871], [10.132, 8.046, 16.281], [8.396, 2.157, 19.807], [8.355, 8.542, 23.452], [3.139, 4.596, 18.001], [3.102, 9.69, 23.874], [1.35, 2.041, 21.864], [4.852, 3.29, 23.447], [10.106, 9.688, 23.877], [10.101, 7.246, 23.83], [10.089, 4.82, 18.634], [10.103, 5.88, 22.355], [1.23, 2.156, 19.762], [1.352, 3.292, 23.45], [6.606, 0.626, 22.346], [3.102, 5.88, 22.354], [6.572, 10.109, 18.477], [9.064, 3.374, 15.264], [6.486, 0.514, 16.468], [6.629, 0.891, 20.2], [6.619, 4.904, 18.449], [4.795, 7.412, 19.698], [4.896, 2.367, 19.806], [6.603, 4.438, 23.875], [10.105, 8.571, 19.481], [6.922, 8.34, 14.671], [10.234, 6.1, 20.208], [3.067, 6.158, 20.194], [10.103, 4.437, 23.877], [4.498, 9.339, 15.755], [3.102, 4.438, 23.877], [4.92, 2.076, 16.437], [5.115, 3.508, 17.964], [2.545, 5.412, 15.886], [2.8, 5.382, 13.009], [4.84, 8.922, 17.844], [2.791, 4.221, 14.526], [7.721, 4.509, 14.963], [8.19, 7.435, 16.148], [1.506, 3.029, 14.556], [1.344, 1.882, 16.496], [10.044, 3.463, 20.072], [3.133, 8.063, 15.509], [1.537, 7.354, 16.404], [10.076, 9.599, 17.732], [7.995, 8.738, 17.709], [3.062, 3.402, 19.614], [8.397, 3.357, 17.976], [4.273, 10.391, 14.101], [10.016, 0.904, 16.244], [8.328, 7.556, 19.708], [8.761, 5.943, 14.73], [6.547, 6.103, 20.108], [1.664, 8.688, 17.901]]}, "structure_after_r2SCAN": {"cell_angstrom": [10.5, 10.5, 29.0], "elements": "O Si O O O O Si O O O Si O O Si O O Si Si Si O O Si O O O Si Si O Si O O O Si O O Si Si O O Si O Si O Si O O O O Si Si O O Si O O Si O O Si O O O O O O O Si O O O Si O O O Hf O O O O O Hf O O Hf O O Hf O O O Hf O O O Hf O O O Hf O Hf O O O O O O O O O O O Hf O O Hf Hf Hf O O Hf O O Hf Hf Hf Hf Hf Hf Hf O O O Hf Hf Hf O O O O O O Hf O Sc O O O O Mo Mo Sc O Sc O O Sc Sc O O O O O Sc O O O", "tags": "01001000101100110111010010110011010010011000100000010010000101110110111111221222111211221221211221211122211212222211212222212122211111112111121211111111111111111111111", "positions_angstrom": [[7.891, 5.193, 6.261], [9.236, 1.798, 10.346], [6.822, 0.282, 7.991], [1.609, 0.13, 7.942], [1.93, 1.405, 10.199], [0.536, 1.276, 5.82], [8.693, 3.921, 6.926], [8.406, 7.182, 7.963], [3.494, 9.16, 11.789], [0.491, 7.145, 7.855], [8.908, 4.678, 10.051], [7.745, 1.889, 9.786], [2.058, 3.404, 5.312], [9.74, 7.282, 8.901], [9.805, 6.039, 9.984], [7.206, 9.241, 9.904], [4.563, 2.6, 8.2], [3.804, 8.745, 10.265], [3.311, 4.93, 11.529], [7.47, 5.092, 10.698], [5.439, 8.671, 7.694], [8.603, 9.389, 10.758], [3.94, 5.146, 5.173], [1.858, 6.798, 5.582], [2.804, 5.547, 10.091], [4.308, 0.776, 5.871], [6.414, 5.482, 11.867], [9.189, 0.39, 11.168], [6.03, 9.64, 8.845], [7.02, 7.79, 5.788], [5.991, 9.668, 12.311], [4.186, 1.19, 11.721], [7.302, 1.797, 8.257], [9.7, 8.633, 9.805], [4.41, 7.724, 5.427], [0.564, 7.515, 6.259], [6.902, 8.451, 12.917], [9.622, 7.086, 5.631], [4.414, 2.258, 5.123], [3.212, 2.119, 10.876], [8.361, 8.683, 12.203], [1.221, 1.483, 8.744], [6.127, 2.892, 8.298], [3.434, 6.524, 5.909], [6.906, 4.629, 13.19], [3.928, 3.719, 7.245], [5.436, 10.142, 5.514], [4.317, 1.161, 7.463], [8.194, 6.815, 6.382], [3.628, 3.622, 5.656], [8.135, 2.38, 6.973], [4.928, 4.964, 11.527], [0.884, 2.815, 6.241], [3.536, 6.479, 7.518], [10.146, 1.512, 9.044], [1.424, 10.497, 6.32], [8.848, 4.271, 8.486], [2.868, 0.084, 5.583], [5.616, 8.594, 6.078], [9.522, 3.348, 10.859], [0.703, 9.109, 6.001], [6.38, 7.022, 12.314], [2.742, 3.413, 11.708], [4.684, 9.99, 9.679], [10.112, 3.799, 6.152], [4.012, 2.755, 9.658], [3.341, 6.749, 9.112], [1.507, 2.741, 7.757], [4.662, 7.351, 9.941], [4.037, 3.491, 14.383], [4.5, 10.286, 12.457], [2.522, 8.17, 9.414], [4.472, 6.365, 17.978], [1.072, 1.14, 17.998], [9.774, 0.993, 22.137], [8.027, 10.376, 21.85], [9.778, 1.326, 20.043], [6.275, 10.054, 23.662], [8.025, 7.653, 21.658], [8.022, 2.403, 21.651], [7.866, 1.99, 16.342], [6.54, 5.731, 16.11], [6.321, 3.795, 19.735], [4.523, 8.907, 23.239], [1.0, 6.348, 17.911], [3.129, 0.596, 16.294], [1.023, 8.909, 23.243], [1.023, 5.13, 21.853], [8.007, 1.111, 18.153], [4.523, 10.378, 21.848], [8.023, 3.654, 23.237], [6.211, 8.99, 19.731], [8.024, 5.128, 21.851], [0.472, 3.672, 17.709], [1.064, 7.817, 19.513], [2.775, 2.362, 23.606], [2.778, 7.613, 23.615], [2.699, 3.379, 16.468], [6.274, 6.242, 22.142], [2.703, 1.28, 20.011], [2.781, 10.526, 18.351], [6.382, 3.224, 15.606], [4.521, 5.129, 21.851], [6.27, 7.614, 23.61], [6.273, 2.362, 23.604], [4.533, 1.307, 18.219], [8.146, 6.415, 17.982], [4.52, 7.654, 21.655], [2.829, 9.024, 19.755], [4.521, 2.403, 21.651], [9.77, 2.361, 23.61], [1.023, 10.378, 21.85], [2.773, 0.993, 22.136], [1.02, 7.656, 21.66], [9.869, 8.387, 16.119], [8.06, 2.547, 19.616], [8.025, 8.906, 23.241], [2.872, 5.055, 17.879], [2.772, 10.055, 23.663], [1.02, 2.406, 21.653], [4.522, 3.654, 23.236], [9.775, 10.053, 23.666], [9.771, 7.611, 23.619], [9.739, 5.167, 18.431], [9.773, 6.244, 22.144], [0.884, 2.504, 19.548], [1.022, 3.656, 23.239], [6.275, 0.991, 22.135], [2.772, 6.244, 22.143], [6.267, 10.441, 18.347], [8.813, 3.473, 15.153], [6.152, 0.72, 16.295], [6.291, 1.257, 20.014], [6.298, 5.232, 18.24], [4.5, 7.79, 19.505], [4.542, 2.725, 19.603], [6.273, 4.802, 23.664], [9.822, 8.934, 19.306], [6.849, 8.445, 14.534], [9.889, 6.469, 19.996], [2.757, 6.469, 19.914], [9.773, 4.801, 23.667], [4.273, 9.616, 15.676], [2.771, 4.802, 23.666], [4.548, 2.372, 16.252], [4.749, 3.883, 17.776], [2.374, 5.737, 15.77], [2.72, 5.533, 12.951], [4.547, 9.229, 17.756], [2.572, 4.42, 14.514], [7.528, 4.713, 14.911], [7.99, 7.669, 16.085], [1.164, 3.392, 14.401], [0.878, 2.3, 16.298], [9.712, 3.841, 19.898], [2.88, 8.374, 15.358], [1.261, 7.682, 16.201], [9.805, 9.933, 17.522], [7.722, 9.074, 17.581], [2.692, 3.743, 19.386], [8.052, 3.74, 17.802], [4.288, 10.587, 13.986], [9.67, 1.1, 16.095], [8.04, 7.915, 19.521], [8.706, 6.051, 14.875], [6.234, 6.455, 19.893], [1.371, 9.027, 17.708]]}, "run_times": ["melt and quench of 2 cells with the learned potential PET-MAD, 64 runs (167 atoms): 2,486 to 5,265 s each on 4 vCPUs (AMD EPYC, Intel Xeon).", "r²SCAN relaxation, 127 runs (167 atoms): 100 to 968 s each on 16 vCPUs (AMD EPYC, Intel Xeon).", "HSE06 single point, 4 runs (167 atoms): 435 to 449 s each on 16 vCPUs (AMD EPYC)."]}